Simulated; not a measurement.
{"formula": "PuSn2F8", "space_group": "C2/m", "property": "relaxed structure and formation energy", "method": {"name": "r²SCAN+rVV10", "program": "dft", "known_error": "On compounds of Pa to Cm in our tests, with or without rVV10, it missed over 50 measured formation enthalpies by 0.07 to 0.08 eV per atom and 147 volumes by 2.2% on average."}, "notes": ["A learned potential took the relaxation's first steps, and DFT finished it. No distortion of lower symmetry was looked for, except any that an order of spins or orbitals brings, so the crystal may be unstable against one.", "The values with spin–orbit coupling rest on a further run, with no atom moved and the spins started along c. All the others leave it out. With Pa to Cm we haven't tested the coupling's effect on the formation energy against measurement, and it can differ much between functionals and between programs.", "The hull is built from a list of measured and predicted phases of these elements, in the same method. Most of those were relaxed by a learned potential and then loosely by DFT, which in a few left the potential's cell as it was.", "In our tests the cohesive energies of Th to Cm missed by up to 1 eV per atom.", "The density takes Pu's mass number as 244.", "A label such as F1 counts that element's sites, in the structure's order.", "Our list of phases has no other structure of this formula, so none was compared.", "A partly filled 5f shell has several states in r²SCAN, and a calculation can end in one that is up to 0.1 eV per atom above the lowest, with another gap and another ranking of the magnetic orders.", "The moments on plutonium are the spins alone, without the orbital moment, which opposes the spin and is usually as large or larger. The real moments on plutonium, and their order, may be quite different, or they may vanish.", "Plutonium has no stable isotope, so this crystal is radioactive.", "r²SCAN+rVV10 can choose the wrong magnetic order, or give one to a crystal that really has none."], "caution": "Some of these results are doubtful; see the notes after them.", "values": {"formation_energy_eV_per_atom": -3.095, "energy_above_hull_meV_per_atom": 81, "cohesive_energy_eV_per_atom": 4.71, "band_gap_eV": 0.95, "gap_is_direct": false, "least_direct_gap_eV": 0.99, "density_g_per_cm3": 5.95, "volume_Å3_per_atom": 16.07, "magnetic_order": "ferromagnetic", "kind_of_order_is_decided_in_this_method": false, "net_moment_μB_per_formula_unit": 4.0, "formation_energy_with_spin_orbit_eV_per_atom": -3.101, "band_gap_with_spin_orbit_eV": 1.11, "dimensions_of_bonding": 2, "is_polar": false, "nearest_neighbours_Å": {"Sn–F": 2.15, "Pu–F": 2.22}, "neighbours": {"Pu": "8 F (4 at 2.22, 2 at 2.29 and 2 at 2.36 Å) [PuF₈ cube]", "Sn": "5 F at 2.15 to 2.37 Å", "F1": "1 Sn at 2.15 Å and 1 Pu at 2.29 Å", "F2": "2 Sn at 2.25 and 2.37 Å and 1 Pu at 2.36 Å", "F3": "1 Pu at 2.22 Å and 1 Sn at 2.26 Å"}, "shortest_distances_of_other_pairs_Å": {"Pu–Sn": 3.81, "Sn–Sn": 3.89}, "lowest_mixture_of_other_formulas": [{"formula": "Sn3F8", "space_group": "P2_1/c", "share_of_atoms": 0.5, "formation_energy_eV_per_atom": -2.616, "structure_is_from": "the Materials Project"}, {"formula": "PuF3", "space_group": "P6_3cm", "share_of_atoms": 0.364, "formation_energy_eV_per_atom": -4.221, "structure_is_by_analogy": true}, {"formula": "SnF2", "space_group": "Pbcn", "share_of_atoms": 0.136, "formation_energy_eV_per_atom": -2.446, "structure_is_from": "our own calculations"}], "energy_above_that_mixture_meV_per_atom": 81}, "structure": {"cell": {"a": 7.196, "b": 7.615, "c": 7.147, "beta": 115.5}, "sites": [["Pu", "2a", 0, 0, 0], ["Sn", "4i", 0.3303, 0, 0.7024], ["F", "4i", 0.027, 0, 0.6924], ["F", "4i", 0.3356, 0, 0.0195], ["F", "8j", 0.1826, 0.2192, 0.1998]], "relaxed_in": "r²SCAN+rVV10", "before_relaxation": {"source": "a calculated one from the Alexandria database", "space_group": "C2/m", "cell": {"a": 10.437, "b": 7.885, "c": 5.389, "beta": 107.99}, "sites": [["Pu", "2a", 0, 0, 0], ["Sn", "4i", 0.3538, 0, 0.7063], ["F", "4i", 0.138, 0, 0.7722], ["F", "4i", 0.412, 0, 0.1262], ["F", "8j", 0.1208, 0.1998, 0.2398]]}}, "notes_on_the_results": {"notes": ["The lowest orders that were compared lie within 1 meV per magnetic atom of each other, so in this method the crystal would order only below about 10 K, if at all, unless other pairs of spins couple more strongly.", "The crystal's relaxation moved far from the starting structure.", "Through its 8 F, Pu shares edges with 2 Sn, and corners with 6 Sn. Through its 5 F, Sn shares edges with 1 Pu and 1 Sn, and corners with 3 Pu.", "The strongest bonds, judged by their lengths, form layers, and the shortest contact between those is F–F at 2.61 Å.", "The formation energy is relative to distorted δ-Pu (not its usual form, antiferromagnetic in r²SCAN+rVV10, unlike the real metal), grey Sn and F₂ molecules.", "The SnF₂ in the mixture lies 5 meV per atom below a measured form, which is in space group C2/c (COD 1523455).", "The magnetic order is undecided, since the lowest states are too close to rank with confidence.", "The gap depends on the order: in r²SCAN+rVV10 and on the same k-points, another state, with opposed spins and no net moment, has a gap that is 0.05 eV wider.", "The band gap is indirect, from Γ to the zone-boundary point k = (0.5, 0.5, 0). Both edges of the gap belong to the majority spin. The least direct gap within one spin lies at Γ. r²SCAN puts the filled 5f levels of plutonium too high and the empty ones too low, so the real gap may be much wider than r²SCAN's, as it was by 1.5 to 2 eV in our tests of three dioxides. Here k is in the reciprocal axes of the conventional cell."]}, "run_times": {"relaxation_and_ground_state": ["The learned potential PET-OMat, first guess at the structure, which DFT may not use (11 atoms): 9 s on 4 vCPUs (AMD EPYC).", "r²SCAN+rVV10 single point (11 atoms, 48 k-points, spin-polarised): 47 s on 4 vCPUs (AMD EPYC).", "r²SCAN+rVV10 single point, 14 runs (spin-polarised): from 18 s (11 atoms, 144 k-points, light settings) to 67 s (22 atoms, 64 k-points, light settings) on 16 vCPUs, summing to 7.3 min.", "r²SCAN+rVV10 relaxation, unconverged (11 atoms, 48 k-points, spin-polarised, 30 steps): 5.1 min on 16 vCPUs (AMD EPYC).", "r²SCAN+rVV10 relaxation, 5 runs (spin-polarised): from 30 s (11 atoms, 128 k-points, 2 steps) to 1.7 min (11 atoms, 63 k-points, 11 steps) on 16 vCPUs (AMD EPYC), summing to 5.1 min.", "r²SCAN+rVV10 single point with band energies, 3 runs (11 atoms, spin-polarised): from 18 s (64 k-points, bands at 16 k-points) to 45 s (294 k-points, bands at 192 k-points) on 16 vCPUs (AMD EPYC), summing to 84 s.", "r²SCAN+rVV10+SOC single point with band energies, 2 runs (11 atoms, 64 k-points): 42 s (bands at 16 k-points) and 3.0 min (with a search for the band edges over many further k-points) on 16 vCPUs (AMD EPYC).", "Together these used 6.1 vCPU-hours."]}}